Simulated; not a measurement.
{"formula": "Sc6Cu5Ag", "space_group": "Cmmm", "property": "relaxed structure and formation energy", "method": {"name": "r²SCAN", "program": "dft", "known_error": "On alloys and other crystals with few anions or none in our tests, it missed measured formation enthalpies by 0.05 eV per atom and volumes by 1.5% on average. Its competing phases and elements may have used any of our builds. Put on one zero, their energies agreed within 0.13 meV per atom in nine of ten, but about one magnetic run in fifty ended in another state."}, "notes": ["A learned potential took the relaxation's first steps, and DFT finished it. No distortion of lower symmetry was looked for, except any that an order of spins or orbitals brings, so the crystal may be unstable against one.", "The hull is built from a list of measured and predicted phases of these elements, in the same method. Most of those were relaxed by a learned potential and then loosely by DFT, which in a few left the potential's cell as it was.", "In our tests the cohesive energies of 22 transition metals missed by 0.4 eV per atom on average, and a compound carries its elements' errors in proportion.", "The states at the Fermi level are averaged over about 0.1 eV.", "A label such as Sc1 counts that element's sites, in the structure's order.", "The formation energy is relative to hcp Sc (ferromagnetic in r²SCAN, unlike the real metal; the moments lower that metal by about 40 meV per Sc atom), fcc Cu and fcc Ag.", "Our list of phases has no other structure of this formula, so none was compared."], "values": {"formation_energy_eV_per_atom": -0.259, "energy_above_hull_meV_per_atom": 10, "cohesive_energy_eV_per_atom": 4.13, "band_gap_eV": 0.0, "states_at_fermi_level_per_eV_per_atom": 0.64, "unenhanced_sommerfeld_coefficient_mJ_per_K2_per_mol_of_atoms": 1.5, "density_g_per_cm3": 5.51, "volume_Å3_per_atom": 17.46, "magnetic_order": "none", "dimensions_of_bonding": 3, "is_polar": false, "nearest_neighbours_Å": {"Sc–Cu": 2.77, "Sc–Ag": 2.86}, "neighbours": {"Sc1": "6 Cu (2 at 2.77, 2 at 2.80 and 2 at 2.85 Å), 2 Ag at 2.86 Å and 6 Sc (1 at 3.16, 4 at 3.30 and 1 at 3.39 Å)", "Sc2": "7 Cu at 2.80 to 2.86 Å, 1 Ag at 2.89 Å and 6 Sc at 3.19 to 3.33 Å", "Cu1": "8 Sc (4 at 2.80 and 4 at 2.86 Å), 4 Cu at 3.24 Å and 2 Ag at 3.28 Å", "Cu2": "8 Sc (2 at 2.77, 2 at 2.80 and 4 at 2.82 Å) and 6 Cu (2 at 3.24, 2 at 3.28 and 2 at 3.31 Å)", "Cu3": "8 Sc (2 at 2.82 and 6 at 2.85 Å), 2 Ag at 3.25 Å and 4 Cu (2 at 3.28 and 2 at 3.29 Å)", "Ag": "8 Sc (4 at 2.86 and 4 at 2.89 Å) and 6 Cu (4 at 3.25 and 2 at 3.28 Å)"}, "lowest_mixture_of_other_formulas": [{"formula": "ScCu", "space_group": "Pm-3m", "share_of_atoms": 0.833, "formation_energy_eV_per_atom": -0.27, "structure_is_from": "the Materials Project"}, {"formula": "ScAg", "space_group": "Pm-3m", "share_of_atoms": 0.167, "formation_energy_eV_per_atom": -0.266, "structure_is_from": "the Materials Project"}], "energy_above_that_mixture_meV_per_atom": 10}, "structure": {"cell": {"a": 4.617, "b": 13.849, "c": 6.553}, "sites": [["Sc", "4k", 0, 0, 0.2415], ["Sc", "8n", 0, 0.3296, 0.2458], ["Cu", "2b", 0.5, 0, 0], ["Cu", "4i", 0, 0.1644, 0], ["Cu", "4j", 0, 0.1656, 0.5], ["Ag", "2c", 0.5, 0, 0.5]], "relaxed_in": "r²SCAN", "before_relaxation": {"source": "a calculated one from the Alexandria database", "space_group": "Cmmm", "cell": {"a": 4.67, "b": 14.005, "c": 6.541}, "sites": [["Sc", "4k", 0, 0, 0.2416], ["Sc", "8n", 0, 0.3297, 0.2459], ["Cu", "2b", 0.5, 0, 0], ["Cu", "4i", 0, 0.1644, 0], ["Cu", "4j", 0, 0.1656, 0.5], ["Ag", "2c", 0.5, 0, 0.5]]}}, "notes_on_the_results": {"notes": ["The relaxed crystal is itself among the listed phases, one from Alexandria.", "No lower state came from starting with parallel or opposed spins."]}, "run_times": {"relaxation_and_ground_state": ["The learned potential PET-MAD, first guess at the structure, which DFT may not use (12 atoms): 13 s on 4 vCPUs (AMD EPYC).", "r²SCAN single point, 9 runs (12 atoms): from 12 s (160 k-points, light settings) to 39 s (160 k-points, spin-polarised, light settings) on 4 vCPUs (AMD EPYC), summing to 3.6 min.", "r²SCAN single point, 3 runs: from 12 s (12 atoms, 432 k-points) to 14 s (12 atoms, 160 k-points, spin-polarised, light settings) on 16 vCPUs (AMD EPYC), summing to 38 s.", "r²SCAN relaxation (12 atoms, 200 k-points, 4 steps): 10 s on 16 vCPUs (AMD EPYC).", "r²SCAN single point with band energies (12 atoms, 192 k-points, bands at 188 k-points): 14 s on 16 vCPUs (AMD EPYC).", "Together these used 32 vCPU-minutes."]}}